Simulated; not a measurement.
{"formula": "Co3Ni2Pt3", "space_group": "Immm", "property": "magnetic moments under pressure", "method": {"name": "r²SCAN, from cells of slightly less and more volume with the shape and atoms relaxed, at 0 K", "program": "dft", "known_error": "In our tests of r²SCAN on three strongly magnetic metals, the net moment's fall with pressure was within 12% of the measured one in two of them, but three times too small in YFe₂, and in 29 crystals whose d ln m/d ln V was 1 or more, another meta-GGA found no magnetic order in half, and typically differed by a factor of two in the rest."}, "notes": ["The values leave out spin–orbit coupling.", "The remaining notes are on the crystal's structure and ground state.", "r²SCAN puts the magnetic metals Cr, Fe and Co too low in energy beside many of their compounds, so one that has been made can seem unstable, most of all where that element is among its competing phases.", "r²SCAN can give a metal moments that are too large, or that the real one lacks, and can choose the wrong order."], "structure": {"cell": {"a": 3.676, "b": 3.743, "c": 14.785}, "sites": [["Co", "2a", 0, 0, 0], ["Co", "4j", 0.5, 0, 0.3697], ["Ni", "4i", 0, 0, 0.2509], ["Pt", "2c", 0.5, 0.5, 0], ["Pt", "4j", 0.5, 0, 0.1301]], "relaxed_in": "r²SCAN", "starting_structure": "a calculated one from the Alexandria database"}, "values": {"log_moment_slope_with_log_volume": 0.32, "hydrostatic_bulk_modulus_GPa": 215}, "ground_state": {"method": "r²SCAN", "program": "dft", "energy_above_hull_meV_per_atom": 28, "magnetic_order": "ferromagnetic"}, "notes_on_the_results": {"notes": ["With 2% less and more volume (steps of 0.02 in ln V), and the shape and atoms relaxed, in the same magnetic order, the pressure changes by +4.51 and −4.10 GPa, which is a bulk modulus of 215 GPa. Each 1% of volume changes a by 0.34%, b by 0.37% and c by 0.29%.", "The integral of the spin density's size, which is 1.26 μB per atom, changes by −0.67% when squeezed and by +0.60% when stretched, so d ln m/d ln V is 0.32. The net moment changes by −0.047 and +0.040 μB per formula unit."]}, "run_times": {"this_property": ["r²SCAN relaxation in a fixed cell, 8 runs (8 atoms, 1,125 k-points, spin-polarised): from 21 s to 73 s (both of those: 2 steps) on 16 vCPUs, summing to 5.2 min."]}}